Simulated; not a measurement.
{"formula": "EuVO4", "space_group": "I4_1/amd", "property": "the gap in a hybrid made for molecules, with unscreened exchange at long range", "method": {"name": "a long-range corrected hybrid, starting from the crystal as relaxed in r²SCAN", "program": "dft", "settings": {"hybrid": "LC-wPBE"}, "run_in": "LC-ωPBE", "as_run": ["The DFT code calculated the crystal as relaxed in r²SCAN, with no atom moved and in its magnetic order, in LC-ωPBE, which has no exact exchange at short range and 100% at long range, on PBE."], "in_general": "CAM-B3LYP (Yanai et al., 2004) and LC-ωPBE (Vydrov and Scuseria, 2006) lack a crystal's screening. Spin–orbit coupling and zero-point motion are left out. Allowing for those, in our tests CAM-B3LYP's gaps were 1 to 3 eV too wide in semiconductors and main-group oxides, and LC-ωPBE's 4 to 5, reaching 5 and 7 with partly filled d shells. CAM-B3LYP was within about 1 eV in alkali halides and alkaline-earth fluorides. The DFT code gives the levels and the moments. Our own scripts find the band edges, taking levels between the k-mesh's points from a like hybrid of shorter range."}, "notes": ["The DFT code calculated the crystal as relaxed in r²SCAN, with no atom moved and in its magnetic order, in LC-ωPBE, which has no exact exchange at short range and 100% at long range, on PBE."], "values": {"band_gap_by_LC-ωPBE_in_eV": 8.82}, "structure": {"origin_choice": 2, "cell": {"a": 7.247, "c": 6.36}, "sites": [["Eu", "4a", 0, 0.75, 0.125], ["V", "4b", 0, 0.25, 0.375], ["O", "16h", 0, 0.0685, 0.2036]], "relaxed_in": "r²SCAN", "starting_structure": "a calculated one from the Materials Project"}, "notes_on_the_results": {"notes": ["Band gap (LC-ωPBE): 8.82 eV, direct, at a point near k = (0, 0, 0.4). Both edges belong to the majority spin. r²SCAN's own gap is 0.50 eV, from a point near k = (0, 0, 0.72) to a point near k = (0, 0, 0.44), and its least direct gap within one spin is 0.53 eV. Here k is in the reciprocal axes of the conventional cell.", "Moments in LC-ωPBE: Eu 5.88 (5.93 before) μB, with a net moment of 6.00 μB per formula unit."]}, "run_times": {"this_calculation": ["LC-ωPBE single point (12 atoms, 45 k-points, spin-polarised): 3.0 min on 16 vCPUs (Intel Xeon).", "The DFT code, double-range-separated hybrid single point with band energies (12 atoms, 45 k-points, bands at 8 k-points, spin-polarised): 3.6 min on 16 vCPUs (Intel Xeon).", "Together these used 1.8 vCPU-hours."]}}